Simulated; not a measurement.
{"formula": "SiC", "space_group": "R3m", "property": "band gap", "method": {"name": "HSE06, without phonons or spin–orbit coupling, but for the values that name the coupling", "program": "dft", "known_error": "In our tests on 150 semiconductors to which it gave 1 to 4 eV, HSE06 missed the measured gap by 0.3 eV on average, and was up to about 1 eV too narrow in ionic ones."}, "notes": ["Coordinates of k are in the reciprocal axes of the conventional cell."], "caution": "The crystal's structure or ground state is in some doubt; see the notes after the results.", "values": {"band_gap_eV": 2.73, "gap_type": "indirect", "valence_top_at": "Γ", "conduction_bottom_at": "zone-boundary point k = (0, 0.5, 1)", "least_direct_gap_eV": 3.94, "least_direct_gap_at": "zone-boundary point k = (0.5, 0, 0.5)", "band_gap_with_spin_orbit_eV": 2.73}, "measured": ["Measured on SiC (4H, P63mc): band gap 3.3 eV (approximate).", "Measured on SiC (2H, P63mc): band gap 3.2 eV.", "Measured on SiC (6H, P63mc): band gap 3.03 eV.", "Measured on SiC (3C, F-43m): smallest direct gap 6.0 eV (298 K).", "Measured on SiC (3C, F-43m): smallest direct gap 5.8 eV (X5v-X1c critical point transition, assigned with band calculation, reflectivity).", "Measured on SiC (cubic, F-43m): smallest direct gap 6.0 eV (300 K)."], "structure": {"cell": {"a": 3.079, "c": 143.503}, "sites": [["Si", "3a", 0, 0, 0], ["Si", "3a", 0, 0, 0.0351], ["Si", "3a", 0, 0, 0.0877], ["Si", "3a", 0, 0, 0.1404], ["Si", "3a", 0, 0, 0.193], ["Si", "3a", 0, 0, 0.2456], ["Si", "3a", 0, 0, 0.2983], ["Si", "3a", 0, 0, 0.3509], ["Si", "3a", 0, 0, 0.4035], ["Si", "3a", 0, 0, 0.4386], ["Si", "3a", 0, 0, 0.5088], ["Si", "3a", 0, 0, 0.5439], ["Si", "3a", 0, 0, 0.614], ["Si", "3a", 0, 0, 0.6491], ["Si", "3a", 0, 0, 0.7193], ["Si", "3a", 0, 0, 0.7895], ["Si", "3a", 0, 0, 0.8246], ["Si", "3a", 0, 0, 0.8947], ["Si", "3a", 0, 0, 0.9298], ["C", "3a", 0, 0, 0.0132], ["C", "3a", 0, 0, 0.0483], ["C", "3a", 0, 0, 0.1009], ["C", "3a", 0, 0, 0.1535], ["C", "3a", 0, 0, 0.2062], ["C", "3a", 0, 0, 0.2588], ["C", "3a", 0, 0, 0.3115], ["C", "3a", 0, 0, 0.3641], ["C", "3a", 0, 0, 0.4167], ["C", "3a", 0, 0, 0.4518], ["C", "3a", 0, 0, 0.5219], ["C", "3a", 0, 0, 0.557], ["C", "3a", 0, 0, 0.6272], ["C", "3a", 0, 0, 0.6623], ["C", "3a", 0, 0, 0.7325], ["C", "3a", 0, 0, 0.8026], ["C", "3a", 0, 0, 0.8377], ["C", "3a", 0, 0, 0.9079], ["C", "3a", 0, 0, 0.943]], "relaxed_in": "r²SCAN", "starting_structure": "a calculated one from the Materials Project"}, "ground_state": {"method": "r²SCAN", "program": "dft", "energy_above_hull_meV_per_atom": 0, "band_gap_eV": 2.21, "magnetic_order": "none"}, "notes_on_the_results": {"notes": ["Spin–orbit coupling doesn't change the gap in r²SCAN on this structure, and so is taken not to change HSE06's.", "The remaining notes are on the crystal's structure and ground state.", "One structure of this formula that might lie lower, SiC (a second form in space group R3m, with 98 atoms in its primitive cell), went uncalculated, so the energy above the hull may be too low."]}, "run_times": {"this_property": ["HSE06 single point with band energies (38 atoms, 64 k-points, bands at 2 k-points): 89 s on 16 vCPUs (AMD EPYC).", "r²SCAN+SOC single point with band energies (38 atoms, 64 k-points, with a search for the band edges over many further k-points): 1.8 min on 16 vCPUs (AMD EPYC).", "Together these used 52 vCPU-minutes.", "Of these, the runs added for a study of the band edges with spin–orbit coupling (methods run: r²SCAN+SOC) used 28 vCPU-minutes.", "A calculation may also rest on runs that weren't added for it."]}}